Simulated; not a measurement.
{"formula": "CaScSi3O8(OH)", "space_group": "P-1", "property": "orbital make-up of the electronic states", "method": {"name": "r²SCAN, with Löwdin's projections of the states", "program": "our DFT code", "known_error": "In our tests on 61 crystals, our DFT code and VASP agreed within 0.05 eV on a centre and 1 point on a share nine times in ten, but another choice of orbitals often changes a share by 10 to 60% of itself, and typically moves a centre by 0.1 eV, or by 0.3 for an early metal's d and 0.7 for a metal's p."}, "notes": ["Our DFT code projects the states on free atoms' orbitals, made orthogonal by Löwdin's method, and our own script averages over energy, so counts and shares are approximate.", "A shell's centre is the mean energy of the middle 80% of its filled states, over all its element's atoms, and its marks are the means around their 10% and 90% points. Its count includes its share of the bonds, so a formally empty shell has one too.", "What a shell has below the lowest energy that is counted, as in the 2s bands of N, O and F, is left out, so its count can be short.", "Energies are from the valence-band top, and states are counted down to −12 eV. A shell may have gaps between its marks, so its centre is a mean and needn't be a level. Weight in a distant band can pull a mark far out, and the centre too.", "The shares of the highest filled and the lowest empty state are means over any states that are degenerate with them. Those within 0.3 eV can differ, since a flatter band nearby can outweigh that state.", "The rest of the states lies in shells that aren't named, such as most elements' outer s, or in no orbital, as between the atoms. Most metals' empty p shells aren't projected on, so their neighbours' counts and shares take in part of that weight.", "The empty d shell of Ca is projected on for the shares, and not for the counts.", "The d shells of Ca and Sc are wide enough to take in part of the neighbours' states, so their weight in the filled states can be too high.", "The remaining notes are on the crystal's structure and ground state.", "The gap in r²SCAN is typically 20 to 30% too narrow, by our tests."], "values": {"filled_shells": {"Sc 3d": {"electrons_per_atom": 1.1, "centre_eV": -2.47, "lower_mark_eV": -4.5, "upper_mark_eV": -0.7}, "H 1s": {"electrons_per_atom": 0.3, "centre_eV": -6.52, "lower_mark_eV": -8.1, "upper_mark_eV": -3.9}, "Si 3p": {"electrons_per_atom": 0.9, "centre_eV": -4.13, "lower_mark_eV": -6.6, "upper_mark_eV": -1.9}, "O 2p": {"electrons_per_atom": 5.2, "centre_eV": -2.31, "lower_mark_eV": -5.7, "upper_mark_eV": -0.5}}, "shares_within_0.3_eV_of_the_valence_band_top_percent": {"O 2p": 96, "Sc 3d": 1, "Ca 3d": 1, "Si 3p": 1, "the rest": 2}, "shares_within_0.3_eV_of_the_conduction_band_bottom_percent": {"Sc 3d": 85, "O 2p": 7, "Ca 3d": 3, "Si 3p": 1, "the rest": 4}, "shares_of_the_highest_filled_state_percent": {"O 2p": 97, "Ca 3d": 1, "Si 3p": 1, "the rest": 1}, "shares_of_the_lowest_empty_state_percent": {"Sc 3d": 83, "Ca 3d": 6, "O 2p": 5, "Si 3p": 2, "the rest": 5}}, "structure": {"cell": {"a": 6.775, "b": 7.081, "c": 7.476, "alpha": 104.43, "beta": 93.29, "gamma": 92.39}, "sites": [["Ca", "2i", 0.1598, 0.0867, 0.3315], ["Sc", "2i", 0.146, 0.5953, 0.359], ["H", "2i", 0.4707, 0.8372, 0.3057], ["Si", "2i", 0.1318, 0.2601, 0.9566], ["Si", "2i", 0.3232, 0.9119, 0.7442], ["Si", "2i", 0.358, 0.4781, 0.7227], ["O", "2i", 0.0629, 0.7604, 0.1828], ["O", "2i", 0.1008, 0.3274, 0.1742], ["O", "2i", 0.1654, 0.8745, 0.5656], ["O", "2i", 0.1712, 0.4214, 0.5641], ["O", "2i", 0.2171, 0.0391, 0.9227], ["O", "2i", 0.2969, 0.4048, 0.9023], ["O", "2i", 0.3991, 0.7138, 0.7861], ["O", "2i", 0.4461, 0.628, 0.3513], ["O", "2i", 0.4733, 0.9734, 0.2886]], "relaxed_in": "r²SCAN", "starting_structure": "a calculated one from the Materials Project"}, "ground_state": {"method": "r²SCAN", "program": "our DFT code", "energy_above_hull_meV_per_atom": 0, "magnetic_order": "none"}, "run_times": {"this_property": ["Our DFT code, r²SCAN single point with density of states, 2 runs (30 atoms, 4×4×4 k-mesh, 8×8×8 k-mesh for the density of states): 78 to 84 s each on 16 vCPUs (AMD EPYC).", "Of these, the runs added for the analysis of the shells (methods run: r²SCAN) used 22 vCPU-minutes.", "Of these, the runs added for the analysis of the band edges (methods run: r²SCAN) used 21 vCPU-minutes.", "A calculation may also rest on runs that weren't added for it."]}}